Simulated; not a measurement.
{"formula": "Sr4V3O10", "space_group": "I4/mmm", "property": "surface energy and work function", "of": {"face": "(1 0 1)", "terminations": ["O, with Sr at 0.26 Å, O at 0.52 Å, Sr at 0.77 Å and O at 1.11 Å beneath it as cut", "Sr, with O at 0.26 Å, Sr at 0.51 Å and O at 0.85 Å beneath it as cut"]}, "method": {"name": "r²SCAN on a slab", "program": "dft", "known_error": "In our r²SCAN tests on four faces of Fe and Ni, work functions were 0.25 to 1.0 eV too low, and Fe's mean surface energy matched measurement; other magnets' are untested."}, "notes": ["The slab was started in the crystal's magnetic order, and no other was tried at the face.", "The surface stress is rough: in our test on one face of a metal, it went from 0.8 to 1.9 N/m with the mesh and the thickness.", "The moments are sizes, for each element's outermost atoms, however deep those lie. Each is within a sphere whose radius is about 0.4 of its atom's shortest bond, so a change in that bond at the face changes the value by that alone.", "The cut breaks 29.6 Sr–O (2.64 to 2.72 Å) and 5.6 V–O (1.92 Å) bonds per nm², for the two new faces together.", "The slab's two sides differ, so its energy and stress are their means, and any pair of numbers is in the order of the terminations.", "The slab's atoms weren't shaken in DFT, so any distortion that orders the orbitals at the face may have been missed. In our tests with a U on six faces whose ions have a choice of orbitals, shaking lowered two surface energies, by 12 and 23%.", "The slab is bare and stoichiometric. A learned potential (PET-OMat) chose its cut and starting positions, from which r²SCAN relaxed it, with its middle held. A reconstruction may have been missed, and no other thickness was tried.", "The remaining notes are on the crystal's structure and ground state.", "Without a U, r²SCAN can turn an insulating oxide or halide with moments into a metal.", "r²SCAN can give a metal moments that are too large, or that the real one lacks, and can choose the wrong order."], "caution": "Some of these results are doubtful; see the notes after them.", "structure": {"cell": {"a": 3.83, "c": 27.954}, "sites": [["Sr", "4e", 0, 0, 0.2975], ["Sr", "4e", 0, 0, 0.4316], ["V", "2a", 0, 0, 0], ["V", "4e", 0, 0, 0.1386], ["O", "4c", 0, 0.5, 0], ["O", "4e", 0, 0, 0.068], ["O", "4e", 0, 0, 0.2084], ["O", "8g", 0, 0.5, 0.1377]], "relaxed_in": "r²SCAN", "starting_structure": "a calculated one from the Materials Project", "slab": {"atoms": 51, "thickness_A": 11.4, "surface_cell": {"a": 3.83, "b": 14.24, "gamma": 97.7}}}, "values": {"mean_surface_energy_J_per_m2": 1.27, "work_function_eV": [2.86, 1.88], "mean_tensile_surface_stress_averaged_over_directions_N_per_m": 1.2, "outer_atoms_move_out_from_slab_middle_A": [{"O": -0.13}, {"Sr": -0.24}], "moment_within_spheres_of_topmost_atoms_μB": [{"V": 0.93}, {"V": 0.99}], "their_moment_within_spheres_in_the_crystal_μB": [{"V": 0.85}, {"V": 0.85}]}, "ground_state": {"method": "r²SCAN", "program": "dft", "energy_above_hull_meV_per_atom": 0, "magnetic_order": "ferromagnetic", "kind_of_order_is_decided_in_this_method": false}, "notes_on_the_results": {"notes": ["In r²SCAN+U (U = 1 eV on V) the crystal is a metal. Here it's relaxed and cut without the U, which our slabs keep only for closed shells, or for magnets with a clear gap. The slab's d or f electrons may still have settled in other orbitals than the crystal's, which isn't checked directly.", "Another cut of this face gives 1.24 J/m², as the mean of its two sides.", "The remaining notes are on the crystal's structure and ground state.", "Two compounds that might be among its lowest competing phases, Sr₁₆V₁₂O₃₉ (from the Materials Project, space group P1, with 67 atoms in its primitive cell) and Sr₂₀V₁₅O₄₉ (from the Materials Project, space group I4, with 84 atoms in its primitive cell), went uncalculated, so the energy above the hull may be too low.", "The magnetic order is undecided, since the lowest states are too close to rank with confidence.", "The V ions lie on a symmetry axis and, by a rough count from the net moment, may have their d level partly filled, and no run started from a Jahn–Teller distortion that alternates from ion to ion. So r²SCAN could have missed a gap that needs such a distortion, or an order of the orbitals or charges."]}, "run_times": {"this_property": ["The learned potential PET-OMat, first guess at the structure, which DFT may not use (17 atoms): 10 s on 4 vCPUs (AMD EPYC).", "The learned potential PET-OMat, screening and relaxations of candidate slabs, 4 runs: from 64 s (at most 96 atoms, 1 face) to 6.1 min (at most 171 atoms, 4 faces) on 16 vCPUs (AMD EPYC), summing to 13 min.", "r²SCAN relaxation in a fixed cell, 4 runs (spin-polarised, cell with vacuum): from 88 s (17 atoms, 100 k-points, 7 steps) to 44 min (51 atoms, 30 k-points, 10 steps) on 16 vCPUs (AMD EPYC), summing to 1.9 h.", "r²SCAN relaxation in a fixed cell (51 atoms, 30 k-points, spin-polarised, cell with vacuum, 20 steps): 3.4 h on 32 vCPUs (AMD EPYC).", "r²SCAN single point, 8 runs (spin-polarised): from 37 s (17 atoms, 225 k-points, cell with vacuum) to 31 min (51 atoms, 60 k-points, cell with vacuum) on 16 vCPUs, summing to 98 min.", "r²SCAN relaxation in a fixed cell, with its SCF unconverged (51 atoms, 30 k-points, spin-polarised, cell with vacuum): 27 min on 16 vCPUs (AMD EPYC).", "Together these used 177 vCPU-hours.", "These runs were for 5 cuts of its faces together."]}}